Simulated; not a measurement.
{"formula": "Pd4SnSi", "space_group": "Pnma", "property": "relaxed structure and formation energy", "method": {"name": "r²SCAN", "program": "dft", "known_error": "On alloys and other crystals with few anions or none in our tests, it missed measured formation enthalpies by 0.05 eV per atom and volumes by 1.5% on average. Its competing phases and elements may have used any of our builds. Put on one zero, their energies agreed within 0.13 meV per atom in nine of ten, but about one magnetic run in fifty ended in another state."}, "notes": ["A learned potential took the relaxation's first steps, and DFT finished it. No distortion of lower symmetry was looked for, except any that an order of spins or orbitals brings, so the crystal may be unstable against one.", "The values with spin–orbit coupling rest on a further run, with no atom moved. All the others leave it out.", "The hull is built from a list of measured and predicted phases of these elements, in the same method. Most of those were relaxed by a learned potential and then loosely by DFT, which in a few left the potential's cell as it was.", "In our tests the cohesive energies of 22 transition metals missed by 0.4 eV per atom on average, and a compound carries its elements' errors in proportion.", "The states at the Fermi level are averaged over about 0.1 eV.", "A label such as Pd1 counts that element's sites, in the structure's order.", "The formation energy is relative to fcc Pd (ferromagnetic in r²SCAN, unlike the real metal; the moments lower that metal by about 10 meV per Pd atom), grey Sn and diamond Si.", "Our list of phases has no other structure of this formula, so none was compared.", "r²SCAN puts grey tin, the reference for Sn, about 0.1 eV per atom too far below white tin, the metal (against the real difference in Mehl et al., arXiv:2010.07168). So a metal's formation energy can be about 0.1 eV too high for each Sn atom, as our fit to measured intermetallics also finds, with a wide scatter. That changes its energy above the hull only where elemental Sn is a competing phase."], "values": {"formation_energy_eV_per_atom": -0.624, "energy_above_hull_meV_per_atom": 9, "cohesive_energy_eV_per_atom": 4.68, "band_gap_eV": 0.0, "states_at_fermi_level_per_eV_per_atom": 0.2, "unenhanced_sommerfeld_coefficient_mJ_per_K2_per_mol_of_atoms": 0.47, "density_g_per_cm3": 10.11, "volume_Å3_per_atom": 15.67, "magnetic_order": "none", "formation_energy_with_spin_orbit_eV_per_atom": -0.619, "band_gap_with_spin_orbit_eV": 0.0, "states_at_fermi_level_with_spin_orbit_per_eV_per_atom": 0.2, "dimensions_of_bonding": 3, "is_polar": false, "nearest_neighbours_Å": {"Pd–Si": 2.43, "Pd–Sn": 2.6}, "neighbours": {"Pd1": "3 Si (2 at 2.45 and 1 at 2.55 Å), 1 Sn at 2.60 Å and 8 Pd at 2.70 to 3.06 Å", "Pd2": "1 Si at 2.69 Å, 4 Sn (2 at 2.73 and 2 at 2.76 Å) and 6 Pd (2 at 2.86, 2 at 2.89 and 2 at 3.18 Å)", "Pd3": "2 Si at 2.43 Å, 2 Sn at 2.61 and 2.72 Å and 8 Pd at 2.89 to 3.18 Å", "Pd4": "3 Si (2 at 2.50 and 1 at 2.61 Å), 8 Pd at 2.89 to 3.07 Å and 2 Sn at 2.99 Å", "Sn": "9 Pd at 2.60 to 2.99 Å", "Si": "9 Pd at 2.43 to 2.69 Å"}, "shortest_distances_of_other_pairs_Å": {"Sn–Sn": 3.48, "Si–Si": 3.48, "Sn–Si": 3.91}, "lowest_mixture_of_other_formulas": [{"formula": "Pd6Sn2Si", "space_group": "P-62m", "share_of_atoms": 0.75, "formation_energy_eV_per_atom": -0.617, "structure_is_from": "OQMD"}, {"formula": "Pd2Si", "space_group": "P-62m", "share_of_atoms": 0.25, "formation_energy_eV_per_atom": -0.683, "structure_is_from": "the Materials Project"}], "energy_above_that_mixture_meV_per_atom": 9}, "structure": {"cell": {"a": 6.789, "b": 3.483, "c": 15.909}, "sites": [["Pd", "4c", 0.0032, 0.25, 0.065], ["Pd", "4c", 0.0619, 0.25, 0.7951], ["Pd", "4c", 0.1248, 0.25, 0.3517], ["Pd", "4c", 0.1332, 0.25, 0.5447], ["Sn", "4c", 0.2521, 0.25, 0.1895], ["Si", "4c", 0.2502, 0.25, 0.9439]], "relaxed_in": "r²SCAN", "before_relaxation": {"source": "a calculated one from the Alexandria database", "space_group": "Pnma", "cell": {"a": 6.875, "b": 3.502, "c": 16.01}, "sites": [["Pd", "4c", 0.0038, 0.25, 0.0651], ["Pd", "4c", 0.0597, 0.25, 0.7947], ["Pd", "4c", 0.1259, 0.25, 0.3513], ["Pd", "4c", 0.1326, 0.25, 0.5454], ["Sn", "4c", 0.2539, 0.25, 0.1889], ["Si", "4c", 0.2496, 0.25, 0.944]]}}, "notes_on_the_results": {"notes": ["The relaxed crystal is itself among the listed phases, one from Alexandria.", "No lower state came from starting with parallel spins."]}, "run_times": {"relaxation_and_ground_state": ["The learned potential PET-MAD, first guess at the structure, which DFT may not use (24 atoms): 13 s on 4 vCPUs (Intel Xeon).", "r²SCAN single point, 2 runs (24 atoms): 24 s (100 k-points, light settings) and 28 s (30 k-points, spin-polarised) on 4 vCPUs (AMD EPYC).", "r²SCAN single point, 3 runs (24 atoms): from 17 s (100 k-points, spin-polarised, light settings) to 33 s (224 k-points) on 16 vCPUs (Intel Xeon), summing to 68 s.", "r²SCAN relaxation, 2 runs (24 atoms): 42 s (108 k-points, 5 steps) and 54 s (224 k-points, 4 steps) on 16 vCPUs (Intel Xeon).", "r²SCAN single point with band energies (24 atoms, 120 k-points, bands at 142 k-points): 69 s on 16 vCPUs (Intel Xeon).", "r²SCAN single point with density of states (24 atoms, 72 k-points, 576-point k-mesh for the density of states): 50 s on 16 vCPUs (Intel Xeon).", "r²SCAN+SOC single point with density of states (24 atoms, 72 k-points, 576-point k-mesh for the density of states): 2.2 min on 16 vCPUs (Intel Xeon).", "Together these used 1.9 vCPU-hours."]}}